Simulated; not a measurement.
{"formula": "La2SiO5", "space_group": "P2_1/c", "property": "surface energy and band edges", "of": {"face": "(1 0 2)", "termination": "half a plane of O, with half a plane of O at 1.13 Å and O at 1.26 Å beneath it as cut"}, "method": {"name": "r²SCAN on a slab", "program": "dft"}, "notes": ["The cut isn't flat, but goes round some atoms.", "The cut breaks 16.8 La–O (2.45 to 2.72 Å) bonds per nm², for the two new faces together.", "The slab is bare and stoichiometric. A learned potential (PET-OMat) chose its cut and starting positions, from which r²SCAN relaxed it.", "The remaining notes are on the crystal's structure and ground state.", "A crystal with this formula and space group has been made, but this one began from another, predicted structure, and needn't have the same arrangement of atoms.", "The gap in r²SCAN is typically 20 to 30% too narrow, by our tests."], "caution": "Some of these results are doubtful; see the notes after them.", "values": {"surface_energy_J_per_m2": null, "ionisation_energy_eV": null, "electron_affinity_eV": null}, "structure": {"cell": {"a": 4.28, "b": 10.501, "c": 10.494, "beta": 90.72}, "sites": [["La", "4e", 0.2398, 0.0626, 0.139], ["La", "4e", 0.2447, 0.7081, 0.0787], ["Si", "4e", 0.3325, 0.1359, 0.7004], ["O", "4e", 0.2322, 0.2476, 0.2987], ["O", "4e", 0.2336, 0.5137, 0.2216], ["O", "4e", 0.2471, 0.5973, 0.4821], ["O", "4e", 0.2617, 0.1863, 0.5557], ["O", "4e", 0.2928, 0.6339, 0.7675]], "relaxed_in": "r²SCAN", "starting_structure": "a calculated one from the Alexandria database", "slab": {"atoms": 128, "thickness_A": 13.2, "surface_cell": {"a": 10.5, "b": 13.63, "gamma": 90.0}}}, "ground_state": {"method": "r²SCAN", "program": "dft", "energy_above_hull_meV_per_atom": 66, "magnetic_order": "none"}, "notes_on_the_results": {"notes": ["More than 3.5 Å below the face, neighbouring atoms move 0.9 Å against each other as the slab relaxes, so it may no longer be a piece of this crystal. So its figures are unreliable, and none is given as a value.", "The remaining notes are on the crystal's structure and ground state.", "The crystal lies 66 meV per atom above another structure of this formula, one from the Materials Project in space group P2_1/c too but with its atoms arranged differently."], "on_the_method": {"known_error": "None applies, since it gives no value."}}, "run_times": {"this_property": ["The learned potential PET-OMat, first guess at the structure, which DFT may not use (32 atoms): 9 s on 4 vCPUs (Intel Xeon).", "The learned potential PET-OMat, screening and relaxations of candidate slabs, 3 runs (at most 128 atoms): from 4.1 min (1 face) to 16 min (13 faces) on 16 vCPUs (AMD EPYC), summing to 28 min.", "r²SCAN relaxation in a fixed cell, 9 runs (4 k-points, cell with vacuum): from 66 s (96 atoms, 6 steps) to 7.8 min (160 atoms, 9 steps) on 16 vCPUs (Intel Xeon), summing to 29 min.", "r²SCAN single point, 13 runs (cell with vacuum): from 28 s (128 atoms, 2 k-points) to 2.6 min (192 atoms, 4 k-points) on 16 vCPUs (Intel Xeon), summing to 18 min.", "r²SCAN single point, 3 runs (32 atoms): from 18 s (28 k-points) to 30 s (32 k-points) on 4 vCPUs, summing to 71 s.", "r²SCAN single point with band energies, 4 runs (4 k-points, cell with vacuum): from 7.4 min (160 atoms, bands at 14 k-points) to 10 min (192 atoms, bands at 12 k-points) on 16 vCPUs (Intel Xeon), summing to 34 min.", "r²SCAN single point with band energies, 2 runs (32 atoms, bands at 1 k-point): 12 s (12 k-points) and 14 s (20 k-points) on 4 vCPUs (Intel Xeon).", "HSE06 single point with band energies (32 atoms, 12 k-points, bands at 3 k-points): 60 s on 16 vCPUs (Intel Xeon).", "HSE06 single point, 4 runs (cell with vacuum): from 4.1 min to 8.6 min (both of those: 128 atoms, 2 k-points) on 16 vCPUs (Intel Xeon), summing to 26 min.", "Together these used 36 vCPU-hours.", "These runs were for 5 cuts of its faces together."]}}